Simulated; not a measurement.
{"formula": "Na3MnCr3Se8", "space_group": "R-3m", "property": "Bader charges", "method": {"name": "r²SCAN, with Bader's analysis of the density", "program": "our DFT code", "known_error": "In our tests on over 100 crystals, our DFT code's and VASP's mean charges of an element differed by 0.01 e in the median, and by about 0.3 e at most, in perchlorates, where our DFT code's match a calculation with all the electrons."}, "notes": ["Sites are numbered by element in the order of the structure's list, and are given only where an element's atoms differ by 0.05 e or more.", "A Bader charge is not an oxidation state: in a salt it's usually smaller, and in an alloy it also counts how the atoms share the space.", "Our own script averages the atoms' charges, and gives any maximum of the density on a bond between two like atoms of a non-metal or metalloid to those atoms.", "The remaining notes are on the crystal's structure and ground state.", "r²SCAN can choose the wrong magnetic order, or give one to a crystal that really has none."], "caution": "The crystal's structure or ground state is in some doubt; see the notes after the results.", "structure": {"cell": {"a": 7.417, "c": 20.598}, "sites": [["Na", "9d", 0.5, 0, 0.5], ["Mn", "3a", 0, 0, 0], ["Cr", "9e", 0.5, 0, 0], ["Se", "6c", 0, 0, 0.2657], ["Se", "18h", 0.1656, 0.8344, 0.0663]], "relaxed_in": "r²SCAN", "starting_structure": "a calculated one from the Alexandria database"}, "values": {"mean_charges_e": {"Na": 0.85, "Mn": 1.19, "Cr": 1.29, "Se": -0.95}, "charges_of_unlike_sites_e": {"Se1": -1.06, "Se2": -0.92}, "mean_basin_volumes_Å3": {"Na": 9.6, "Mn": 10.6, "Cr": 10.7, "Se": 31.8}}, "ground_state": {"method": "r²SCAN", "program": "our DFT code", "energy_above_hull_meV_per_atom": 0, "magnetic_order": "ferromagnetic", "kind_of_order_is_decided_in_this_method": false}, "notes_on_the_results": {"notes": ["The remaining notes are on the crystal's structure and ground state.", "The magnetic order is undecided, since the lowest states are too close to rank with confidence.", "The gap depends on the order: in r²SCAN and on the same k-points, another state, with opposed spins and no net moment, has a gap of 0.35 eV.", "Calculated moments can open a gap as narrow as this crystal's in one that is really a metal, as r²SCAN's do in TaSe₂, though a real gap may also be wider."]}, "run_times": {"this_property": ["Our DFT code, r²SCAN single point with Bader charges (15 atoms, 400 k-points, spin-polarised): 61 s on 16 vCPUs (Intel Xeon)."]}}